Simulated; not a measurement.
{"formula": "Hf2InC", "space_group": "P6_3/mmc", "property": "vacancy", "of": {"defect": "In vacancy", "charge": 0}, "method": {"name": "r²SCAN supercell, relaxed in a fixed cell", "program": "dft", "known_error": "In 25 pure metals the vacancy's energy was 0.3 eV from the measured one on average and up to 1.1 eV off; no alloy or metallic compound was checked, and of magnetic compounds only two oxides, whose O vacancies were 0.3 and 0.9 eV too high."}, "notes": ["It is in a supercell of 72 atoms that repeats every 9.9 Å.", "Its cell was run without spin, so no moment was looked for.", "In the compound the chemical potential of In is at most its element's, and wherever it is lower, the vacancy costs less by as much.", "The values leave out spin–orbit coupling."], "caution": "Some of these results are doubtful; see the notes after them.", "values": {"formation_energy_with_its_atom_put_in_its_element_eV": 3.03, "the_same_with_no_atom_moved_eV": 3.12, "element_as": "tetragonal In (space group I4/mmm)", "change_of_net_moment_muB": null}, "structure": {"cell": {"a": 3.314, "c": 14.784}, "sites": [["Hf", "4f", "1/3", "2/3", 0.5824], ["In", "2c", "1/3", "2/3", 0.25], ["C", "2a", 0, 0, 0]], "relaxed_in": "r²SCAN", "starting_structure": "a calculated one from the Materials Project"}, "ground_state": {"method": "r²SCAN", "program": "dft", "energy_above_hull_meV_per_atom": 0, "magnetic_order": "none"}, "notes_on_the_results": {"notes": ["The energy with no atom moved is rough, since it adds the gain by relaxing as found on the relaxation's coarser k-points.", "Relaxing moves the nearest atoms: 6 Hf by 0.01 Å outwards; 6 In by 0.05 Å inwards.", "The final run's finer k-points raised the vacancy's energy by 0.13 eV, which is included. A learned potential (PET-OMat) gave DFT its first guess, and found no other low minimum by pushing the atoms around this vacancy."]}, "run_times": {"this_property": ["The learned potential PET-OMat, relaxations of a supercell with a vacancy (71 atoms, 1 defect position): 48 s on 16 vCPUs (AMD EPYC).", "r²SCAN relaxation in a fixed cell, 2 runs (18 k-points, 4 steps): 38 s (72 atoms) and 44 s (71 atoms) on 16 vCPUs (AMD EPYC).", "r²SCAN single point, 2 runs (8 atoms): 5 s (162 k-points) and 22 s (1,296 k-points) on 4 vCPUs (AMD EPYC).", "r²SCAN single point, 2 runs (71 atoms): 31 s (18 k-points) and 1.9 min (144 k-points) on 16 vCPUs (AMD EPYC).", "Together these used 75 vCPU-minutes.", "Its runs, timed or not, include those on the perfect crystal, but not any shared ones behind its element's energy."]}}